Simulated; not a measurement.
{"material": "monolayer BiOCl on NbC(100)", "family": "contacts to monolayer semiconductors", "design": {"channel": "BiOCl", "contact": "NbC", "face": null}, "system": "monolayer BiOCl on NbC(100)", "channel": "BiOCl", "contact": "NbC", "contact_structure": "rock salt", "contact_face": "(100)", "method": "One unstrained sheet on a slab of the contact, relaxed in r²SCAN+rVV10 by our DFT code, with 0.1 eV of Gaussian smearing, from a structure that the learned potential PET-MAD had chosen and relaxed. The Fermi level and the electrostatic potential are from r²SCAN+rVV10 single points in our DFT code. The work of separation is from r²SCAN+rVV10 single points on the whole and its two parts, in our DFT code. The free sheet's HSE06 band edges, from our DFT code, with spin–orbit shifts from HSE06 runs with and without the coupling in our DFT code, are placed by the electrostatic potential at the sheet's innermost atoms. The values are the cells' weighted mean. The check against measurements used spin–orbit shifts from r²SCAN+rVV10 in VASP, and wasn't repeated with the shifts that are used here.", "check_against_measurements": {"summary": "Against published spectra of 18 monolayers on clean conductors (such as those of Bruix et al.), hole barriers were 0.20 eV off (root mean square, and 0.64 at worst), and the change from one channel to another 0.13 eV off, while three monolayer transistors' electron barriers (Xing et al. and Liu et al.) were 0.16 to 0.63 eV under the calculated ones. The change from one contact to another is much less sure: in those spectra it was 0.23 eV off, no better than predicting no change (0.20), and in devices, mostly of thicker flakes that were calculated as one sheet, it was 0.34 eV off against 0.42, a gain that rests on one laboratory's series, with only 5 of 14 large calculated changes measured at half their size or more. One more measured contact gave no result, as its relaxation didn't settle. A later comparison, with one spectrum each of MoSSe, WSSe, PtTe₂, phosphorene, arsenene and PbI₂ (such as that of Sakano et al.), was worse: their hole barriers were 0.38 eV off (0.73 for phosphorene), and a change of channel 0.41 eV, against 0.73 for predicting none. Beyond those, only the dichalcogenides of Mo and W, PtSe₂, InSe and GaSe were compared. The other properties, the metallic compounds and most of the other contacts weren't.", "properties": {"electron barrier": {"bar": "missed, with an error of 0.23 eV in a change of contact in spectra, against 0.20 for predicting no change, though it met the bar in devices and, over all the spectra, for a change of channel", "least_change_taken_as_resolved": "0.45 eV"}, "hole barrier": {"bar": "missed, with an error of 0.23 eV in a change of contact in spectra, against 0.20 for predicting no change, though it met the bar in devices and, over all the spectra, for a change of channel", "least_change_taken_as_resolved": "0.45 eV"}}, "failed": {"a barrier's change between two contacts, against spectra": "an error in a change of 0.23 eV, against a bar of 0.40 and 0.20 for predicting no change, though it beat that against devices"}}, "limits": "This is an ideal, clean and static contact to an undoped sheet, unlike a metal that is evaporated straight onto one. The free sheet's edges are moved rigidly, which leaves out the contact's screening of the gap and the mixing of their states. Barriers read from transistors can be far lower. Only pure Fe, Co and Ni have spin, and no charge density wave is looked for, though a contact's free top layer can relax into one. The sheet can shift one thin slab's work function by up to about 0.3 eV.", "caution": "Some of these results are doubtful; see the notes after them.", "definitions": "The electron barrier is the sheet's conduction edge less the Fermi level, and the hole barrier the Fermi level less its valence edge. The spacing is between the two facing planes of atoms. The work of separation parts the two without letting either relax.", "free_sheet": {"structure": "matlockite type", "lattice_A": [3.851, 3.851], "ionisation_energy_eV": 8.152, "electron_affinity_eV": 4.731}, "values": {"electron_barrier_eV": -0.541, "hole_barrier_eV": 3.963, "work_function_of_slab_underside_eV": 3.72, "vacuum_level_change_on_adding_sheet_eV": 0.511, "rigid_work_of_separation_J_per_m2": 0.44, "spacing_between_outer_planes_A": 3.037}, "cells": [{"contact_thickness": "4 planes", "contact_strains": [0.0128, 0.0128], "area_A2": 133.5, "weight": 0.5, "values": {"electron_barrier_eV": -0.549, "hole_barrier_eV": 3.971, "work_function_of_slab_underside_eV": 3.703, "vacuum_level_change_on_adding_sheet_eV": 0.522, "rigid_work_of_separation_J_per_m2": 0.434, "spacing_between_outer_planes_A": 3.052}, "largest_force_eV_per_A": 0.014, "structure_from_learned_potential": {"cell_A": [[11.554, 0.0, 0.0], [0.0, 11.554, 0.0], [0.0, 0.0, 29.257]], "symbols": ["Bi", "Cl", "Bi", "O", "O", "Cl", "Bi", "Cl", "Bi", "O", "O", "Cl", "Bi", "Cl", "Bi", "O", "O", "Cl", "Bi", "Cl", "Bi", "O", "O", "Cl", "Bi", "Cl", "Bi", "O", "O", "Cl", "Bi", "Cl", "Bi", "O", "O", "Cl", "Bi", "Cl", "Bi", "O", "O", "Cl", "Bi", "Cl", "Bi", "O", "O", "Cl", "Bi", "Cl", "Bi", "O", "O", "Cl", "Nb", "Nb", "Nb", "Nb", "Nb", "Nb", "Nb", "Nb", "Nb", "Nb", "Nb", "Nb", "Nb", "C", "C", "C", "C", "C", "C", "C", "C", "C", "C", "C", "C", "C", "Nb", "Nb", "Nb", "Nb", "Nb", "Nb", "Nb", "Nb", "Nb", "Nb", "Nb", "Nb", "Nb", "C", "C", "C", "C", "C", "C", "C", "C", "C", "C", "C", "C", "C", "Nb", "Nb", "Nb", "Nb", "Nb", "Nb", "Nb", "Nb", "Nb", "Nb", "Nb", "Nb", "Nb", "C", "C", "C", "C", "C", "C", "C", "C", "C", "C", "C", "C", "C", "Nb", "Nb", "Nb", "Nb", "Nb", "Nb", "Nb", "Nb", "Nb", "Nb", "Nb", "Nb", "Nb", "C", "C", "C", "C", "C", "C", "C", "C", "C", "C", "C", "C", "C"], "positions_A": [[9.217, 0.226, 20.859], [11.155, 2.151, 22.257], [11.15, 2.145, 18.348], [9.218, 2.16, 19.61], [11.141, 0.212, 19.612], [9.197, 0.352, 16.916], [9.229, 4.082, 20.854], [11.163, 6.018, 22.237], [11.152, 5.994, 18.321], [9.224, 6.012, 19.557], [11.164, 4.084, 19.603], [9.377, 4.107, 16.883], [9.22, 7.929, 20.834], [11.144, 9.826, 22.24], [11.142, 9.856, 18.326], [9.204, 9.858, 19.566], [11.15, 7.922, 19.568], [9.279, 8.049, 16.776], [13.073, 0.214, 20.858], [15.024, 2.143, 22.238], [14.996, 2.14, 18.325], [13.089, 2.137, 19.607], [14.995, 0.203, 19.562], [12.938, 0.18, 16.898], [13.084, 4.072, 20.854], [15.032, 6.01, 22.216], [14.994, 5.988, 18.297], [13.098, 5.99, 19.552], [15.016, 4.077, 19.554], [13.124, 3.902, 16.859], [13.078, 7.92, 20.832], [15.012, 9.817, 22.219], [14.99, 9.859, 18.303], [13.079, 9.837, 19.563], [15.002, 7.912, 19.51], [12.996, 7.807, 16.761], [16.924, 0.22, 20.838], [18.835, 2.161, 22.24], [18.859, 2.151, 18.326], [16.931, 2.15, 19.571], [18.841, 0.221, 19.568], [16.825, 0.291, 16.784], [16.932, 4.078, 20.831], [18.842, 6.029, 22.217], [18.864, 5.993, 18.298], [16.938, 6.0, 19.508], [18.863, 4.096, 19.556], [17.066, 4.008, 16.753], [16.927, 7.925, 20.804], [18.822, 9.836, 22.221], [18.859, 9.864, 18.305], [16.915, 9.85, 19.52], [18.851, 7.935, 19.516], [16.92, 7.938, 16.67], [0.892, 7.118, 13.622], [2.662, 9.779, 13.599], [0.014, 0.003, 13.611], [1.772, 2.682, 13.614], [3.553, 5.328, 13.598], [5.331, 7.998, 13.642], [7.11, 10.669, 13.599], [4.45, 0.882, 13.617], [6.213, 3.559, 13.624], [8.004, 6.219, 13.599], [9.769, 8.881, 13.619], [8.893, 1.761, 13.609], [10.648, 4.438, 13.612], [7.554, 8.444, 13.803], [9.337, 11.094, 13.799], [6.68, 1.333, 13.822], [8.429, 3.994, 13.798], [10.224, 6.65, 13.822], [0.443, 9.345, 13.823], [2.237, 0.45, 13.799], [11.109, 2.22, 13.846], [1.327, 4.902, 13.797], [3.114, 7.553, 13.802], [4.887, 10.217, 13.804], [3.985, 3.107, 13.82], [5.778, 5.776, 13.802], [10.221, 6.666, 11.474], [0.444, 9.332, 11.474], [9.332, 11.11, 11.474], [11.11, 2.222, 11.474], [1.333, 4.888, 11.474], [3.111, 7.555, 11.474], [4.888, 10.221, 11.474], [2.222, 0.444, 11.474], [4.0, 3.111, 11.474], [5.777, 5.777, 11.474], [7.555, 8.444, 11.474], [6.666, 1.333, 11.474], [8.444, 4.0, 11.474], [5.333, 7.999, 11.559], [7.11, 10.666, 11.559], [4.444, 0.889, 11.559], [6.222, 3.555, 11.559], [7.999, 6.222, 11.559], [9.777, 8.888, 11.559], [0.0, 0.0, 11.559], [8.888, 1.778, 11.559], [10.666, 4.444, 11.559], [0.889, 7.11, 11.559], [2.666, 9.777, 11.559], [1.778, 2.666, 11.559], [3.555, 5.333, 11.559], [7.999, 6.222, 9.346], [9.777, 8.888, 9.346], [7.11, 10.666, 9.346], [8.888, 1.778, 9.346], [10.666, 4.444, 9.346], [0.889, 7.11, 9.346], [2.666, 9.777, 9.346], [0.0, 0.0, 9.346], [1.778, 2.666, 9.346], [3.555, 5.333, 9.346], [5.333, 7.999, 9.346], [4.444, 0.889, 9.346], [6.222, 3.555, 9.346], [3.111, 7.555, 9.245], [4.888, 10.221, 9.245], [2.222, 0.444, 9.245], [4.0, 3.111, 9.245], [5.777, 5.777, 9.245], [7.555, 8.444, 9.245], [9.332, 11.11, 9.245], [6.666, 1.333, 9.245], [8.444, 4.0, 9.245], [10.221, 6.666, 9.245], [0.444, 9.332, 9.245], [11.11, 2.222, 9.245], [1.333, 4.888, 9.245], [5.777, 5.777, 7.198], [7.555, 8.444, 7.198], [4.888, 10.221, 7.198], [6.666, 1.333, 7.198], [8.444, 4.0, 7.198], [10.221, 6.666, 7.198], [0.444, 9.332, 7.198], [9.332, 11.11, 7.198], [11.11, 2.222, 7.198], [1.333, 4.888, 7.198], [3.111, 7.555, 7.198], [2.222, 0.444, 7.198], [4.0, 3.111, 7.198], [0.889, 7.11, 7.0], [2.666, 9.777, 7.0], [0.0, 0.0, 7.0], [1.778, 2.666, 7.0], [3.555, 5.333, 7.0], [5.333, 7.999, 7.0], [7.11, 10.666, 7.0], [4.444, 0.889, 7.0], [6.222, 3.555, 7.0], [7.999, 6.222, 7.0], [9.777, 8.888, 7.0], [8.888, 1.778, 7.0], [10.666, 4.444, 7.0]]}, "structure_after_dft": {"cell_A": [[11.554, 0.0, 0.0], [0.0, 11.554, 0.0], [0.0, 0.0, 29.257]], "symbols": ["Bi", "Cl", "Bi", "O", "O", "Cl", "Bi", "Cl", "Bi", "O", "O", "Cl", "Bi", "Cl", "Bi", "O", "O", "Cl", "Bi", "Cl", "Bi", "O", "O", "Cl", "Bi", "Cl", "Bi", "O", "O", "Cl", "Bi", "Cl", "Bi", "O", "O", "Cl", "Bi", "Cl", "Bi", "O", "O", "Cl", "Bi", "Cl", "Bi", "O", "O", "Cl", "Bi", "Cl", "Bi", "O", "O", "Cl", "Nb", "Nb", "Nb", "Nb", "Nb", "Nb", "Nb", "Nb", "Nb", "Nb", "Nb", "Nb", "Nb", "C", "C", "C", "C", "C", "C", "C", "C", "C", "C", "C", "C", "C", "Nb", "Nb", "Nb", "Nb", "Nb", "Nb", "Nb", "Nb", "Nb", "Nb", "Nb", "Nb", "Nb", "C", "C", "C", "C", "C", "C", "C", "C", "C", "C", "C", "C", "C", "Nb", "Nb", "Nb", "Nb", "Nb", "Nb", "Nb", "Nb", "Nb", "Nb", "Nb", "Nb", "Nb", "C", "C", "C", "C", "C", "C", "C", "C", "C", "C", "C", "C", "C", "Nb", "Nb", "Nb", "Nb", "Nb", "Nb", "Nb", "Nb", "Nb", "Nb", "Nb", "Nb", "Nb", "C", "C", "C", "C", "C", "C", "C", "C", "C", "C", "C", "C", "C"], "positions_A": [[9.221, 0.224, 20.749], [11.154, 2.151, 22.136], [11.15, 2.147, 18.239], [9.218, 2.155, 19.504], [11.145, 0.213, 19.505], [9.22, 0.305, 16.862], [9.227, 4.077, 20.746], [11.156, 6.016, 22.119], [11.15, 5.996, 18.219], [9.22, 6.01, 19.458], [11.159, 4.082, 19.499], [9.321, 4.077, 16.845], [9.223, 7.925, 20.73], [11.149, 9.828, 22.122], [11.151, 9.855, 18.223], [9.212, 9.856, 19.463], [11.15, 7.922, 19.469], [9.271, 8.021, 16.758], [13.075, 0.217, 20.748], [15.022, 2.148, 22.12], [14.998, 2.146, 18.22], [13.087, 2.141, 19.501], [14.996, 0.209, 19.459], [12.985, 0.21, 16.852], [13.081, 4.072, 20.745], [15.027, 6.011, 22.102], [14.992, 5.996, 18.198], [13.091, 5.991, 19.451], [15.015, 4.079, 19.454], [13.087, 3.969, 16.835], [13.079, 7.923, 20.728], [15.015, 9.823, 22.105], [15.0, 9.862, 18.201], [13.082, 9.838, 19.462], [15.003, 7.914, 19.417], [13.006, 7.837, 16.744], [16.927, 0.22, 20.731], [18.835, 2.155, 22.121], [18.858, 2.146, 18.221], [16.929, 2.149, 19.469], [18.843, 0.217, 19.466], [16.849, 0.278, 16.764], [16.929, 4.076, 20.728], [18.839, 6.023, 22.104], [18.859, 5.988, 18.199], [16.936, 6.001, 19.415], [18.861, 4.088, 19.455], [17.034, 4.015, 16.736], [16.928, 7.924, 20.707], [18.826, 9.835, 22.106], [18.866, 9.855, 18.203], [16.917, 9.849, 19.425], [18.851, 7.932, 19.423], [16.919, 7.942, 16.657], [0.894, 7.117, 13.68], [2.669, 9.779, 13.651], [0.008, -0.0, 13.664], [1.777, 2.676, 13.667], [3.553, 5.335, 13.65], [5.333, 7.999, 13.7], [7.113, 10.664, 13.652], [4.45, 0.884, 13.675], [6.214, 3.56, 13.682], [7.997, 6.219, 13.651], [9.772, 8.88, 13.677], [8.888, 1.77, 13.663], [10.656, 4.444, 13.665], [7.554, 8.446, 13.797], [9.333, 11.1, 13.776], [6.676, 1.335, 13.807], [8.433, 3.999, 13.778], [10.224, 6.655, 13.804], [0.442, 9.342, 13.808], [2.233, 0.446, 13.777], [11.11, 2.221, 13.83], [1.332, 4.9, 13.779], [3.114, 7.553, 13.793], [4.886, 10.218, 13.795], [3.989, 3.108, 13.805], [5.779, 5.779, 13.795], [10.221, 6.666, 11.511], [0.444, 9.332, 11.511], [9.332, 11.11, 11.511], [11.11, 2.222, 11.511], [1.333, 4.888, 11.511], [3.111, 7.555, 11.511], [4.888, 10.221, 11.511], [2.222, 0.444, 11.511], [4.0, 3.111, 11.511], [5.777, 5.777, 11.511], [7.555, 8.444, 11.511], [6.666, 1.333, 11.511], [8.444, 4.0, 11.511], [5.333, 7.999, 11.624], [7.11, 10.666, 11.624], [4.444, 0.889, 11.624], [6.222, 3.555, 11.624], [7.999, 6.222, 11.624], [9.777, 8.888, 11.624], [0.0, 0.0, 11.624], [8.888, 1.778, 11.624], [10.666, 4.444, 11.624], [0.889, 7.11, 11.624], [2.666, 9.777, 11.624], [1.778, 2.666, 11.624], [3.555, 5.333, 11.624], [7.999, 6.222, 9.406], [9.777, 8.888, 9.406], [7.11, 10.666, 9.406], [8.888, 1.778, 9.406], [10.666, 4.444, 9.406], [0.889, 7.11, 9.406], [2.666, 9.777, 9.406], [0.0, 0.0, 9.406], [1.778, 2.666, 9.406], [3.555, 5.333, 9.406], [5.333, 7.999, 9.406], [4.444, 0.889, 9.406], [6.222, 3.555, 9.406], [3.111, 7.555, 9.279], [4.888, 10.221, 9.279], [2.222, 0.444, 9.279], [4.0, 3.111, 9.279], [5.777, 5.777, 9.279], [7.555, 8.444, 9.279], [9.332, 11.11, 9.279], [6.666, 1.333, 9.279], [8.444, 4.0, 9.279], [10.221, 6.666, 9.279], [0.444, 9.332, 9.279], [11.11, 2.222, 9.279], [1.333, 4.888, 9.279], [5.777, 5.777, 7.248], [7.555, 8.444, 7.248], [4.888, 10.221, 7.248], [6.666, 1.333, 7.248], [8.444, 4.0, 7.248], [10.221, 6.666, 7.248], [0.444, 9.332, 7.248], [9.332, 11.11, 7.248], [11.11, 2.222, 7.248], [1.333, 4.888, 7.248], [3.111, 7.555, 7.248], [2.222, 0.444, 7.248], [4.0, 3.111, 7.248], [0.889, 7.11, 7.089], [2.666, 9.777, 7.089], [0.0, 0.0, 7.089], [1.778, 2.666, 7.089], [3.555, 5.333, 7.089], [5.333, 7.999, 7.089], [7.11, 10.666, 7.089], [4.444, 0.889, 7.089], [6.222, 3.555, 7.089], [7.999, 6.222, 7.089], [9.777, 8.888, 7.089], [8.888, 1.778, 7.089], [10.666, 4.444, 7.089]]}}, {"contact_thickness": "5 planes", "contact_strains": [0.0128, 0.0128], "area_A2": 133.5, "weight": 0.5, "values": {"electron_barrier_eV": -0.534, "hole_barrier_eV": 3.955, "work_function_of_slab_underside_eV": 3.737, "vacuum_level_change_on_adding_sheet_eV": 0.501, "rigid_work_of_separation_J_per_m2": 0.447, "spacing_between_outer_planes_A": 3.023}, "largest_force_eV_per_A": 0.023, "structure_from_learned_potential": {"cell_A": [[11.554, 0.0, 0.0], [0.0, 11.554, 0.0], [0.0, 0.0, 31.499]], "symbols": ["Bi", "Cl", "Bi", "O", "O", "Cl", "Bi", "Cl", "Bi", "O", "O", "Cl", "Bi", "Cl", "Bi", "O", "O", "Cl", "Bi", "Cl", "Bi", "O", "O", "Cl", "Bi", "Cl", "Bi", "O", "O", "Cl", "Bi", "Cl", "Bi", "O", "O", "Cl", "Bi", "Cl", "Bi", "O", "O", "Cl", "Bi", "Cl", "Bi", "O", "O", "Cl", "Bi", "Cl", "Bi", "O", "O", "Cl", "Nb", "Nb", "Nb", "Nb", "Nb", "Nb", "Nb", "Nb", "Nb", "Nb", "Nb", "Nb", "Nb", "C", "C", "C", "C", "C", "C", "C", "C", "C", "C", "C", "C", "C", "Nb", "Nb", "Nb", "Nb", "Nb", "Nb", "Nb", "Nb", "Nb", "Nb", "Nb", "Nb", "Nb", "C", "C", "C", "C", "C", "C", "C", "C", "C", "C", "C", "C", "C", "Nb", "Nb", "Nb", "Nb", "Nb", "Nb", "Nb", "Nb", "Nb", "Nb", "Nb", "Nb", "Nb", "C", "C", "C", "C", "C", "C", "C", "C", "C", "C", "C", "C", "C", "Nb", "Nb", "Nb", "Nb", "Nb", "Nb", "Nb", "Nb", "Nb", "Nb", "Nb", "Nb", "Nb", "C", "C", "C", "C", "C", "C", "C", "C", "C", "C", "C", "C", "C", "Nb", "Nb", "Nb", "Nb", "Nb", "Nb", "Nb", "Nb", "Nb", "Nb", "Nb", "Nb", "Nb", "C", "C", "C", "C", "C", "C", "C", "C", "C", "C", "C", "C", "C"], "positions_A": [[9.417, 10.528, 23.108], [11.371, 12.471, 24.471], [11.328, 12.444, 20.556], [9.432, 12.451, 21.82], [11.35, 10.53, 21.821], [9.436, 10.417, 19.189], [9.414, 14.38, 23.086], [11.351, 16.282, 24.464], [11.321, 16.313, 20.547], [9.413, 16.295, 21.806], [11.341, 14.374, 21.769], [9.38, 14.246, 19.025], [9.405, 18.227, 23.101], [11.356, 20.142, 24.484], [11.329, 20.156, 20.575], [9.418, 20.146, 21.857], [11.328, 18.21, 21.802], [9.265, 18.196, 19.13], [13.265, 10.534, 23.087], [15.182, 12.491, 24.466], [15.196, 12.448, 20.552], [13.278, 12.458, 21.773], [15.195, 10.549, 21.81], [13.352, 10.459, 19.045], [13.263, 14.384, 23.053], [15.162, 16.3, 24.459], [15.193, 16.318, 20.541], [13.256, 16.307, 21.753], [15.19, 14.398, 21.756], [13.286, 14.346, 18.914], [13.258, 18.23, 23.076], [15.169, 20.161, 24.48], [15.191, 20.168, 20.569], [13.26, 20.156, 21.816], [15.175, 18.23, 21.793], [13.118, 18.287, 18.983], [17.115, 10.54, 23.104], [19.046, 12.482, 24.486], [19.045, 12.449, 20.576], [17.112, 12.472, 21.812], [19.048, 10.541, 21.86], [17.25, 10.575, 19.146], [17.11, 14.389, 23.079], [19.027, 16.294, 24.48], [19.036, 16.31, 20.569], [17.093, 16.319, 21.792], [19.041, 14.388, 21.817], [17.216, 14.498, 18.996], [17.104, 18.237, 23.096], [19.035, 20.154, 24.499], [19.037, 20.161, 20.593], [17.101, 20.17, 21.847], [19.024, 18.224, 21.845], [17.067, 18.416, 19.078], [0.893, 7.107, 15.872], [2.656, 9.784, 15.861], [-0.004, -0.006, 15.844], [1.774, 2.668, 15.889], [3.556, 5.334, 15.843], [5.336, 7.983, 15.862], [7.096, 10.662, 15.856], [4.447, 0.882, 15.843], [6.213, 3.547, 15.87], [8.013, 6.228, 15.857], [9.77, 8.9, 15.854], [8.891, 1.783, 15.863], [10.658, 4.442, 15.844], [7.556, 8.445, 16.093], [9.327, 11.122, 16.044], [6.667, 1.318, 16.073], [8.44, 4.013, 16.063], [10.235, 6.668, 16.044], [0.431, 9.331, 16.071], [2.223, 0.445, 16.05], [11.107, 2.219, 16.054], [1.332, 4.887, 16.05], [3.125, 7.557, 16.065], [4.872, 10.211, 16.046], [3.994, 3.11, 16.048], [5.783, 5.759, 16.046], [10.221, 6.666, 13.738], [0.444, 9.332, 13.738], [9.332, 11.11, 13.738], [11.11, 2.222, 13.738], [1.333, 4.888, 13.738], [3.111, 7.555, 13.738], [4.888, 10.221, 13.738], [2.222, 0.444, 13.738], [4.0, 3.111, 13.738], [5.777, 5.777, 13.738], [7.555, 8.444, 13.738], [6.666, 1.333, 13.738], [8.444, 4.0, 13.738], [5.333, 7.999, 13.793], [7.11, 10.666, 13.793], [4.444, 0.889, 13.793], [6.222, 3.555, 13.793], [7.999, 6.222, 13.793], [9.777, 8.888, 13.793], [0.0, 0.0, 13.793], [8.888, 1.778, 13.793], [10.666, 4.444, 13.793], [0.889, 7.11, 13.793], [2.666, 9.777, 13.793], [1.778, 2.666, 13.793], [3.555, 5.333, 13.793], [7.999, 6.222, 11.534], [9.777, 8.888, 11.534], [7.11, 10.666, 11.534], [8.888, 1.778, 11.534], [10.666, 4.444, 11.534], [0.889, 7.11, 11.534], [2.666, 9.777, 11.534], [0.0, 0.0, 11.534], [1.778, 2.666, 11.534], [3.555, 5.333, 11.534], [5.333, 7.999, 11.534], [4.444, 0.889, 11.534], [6.222, 3.555, 11.534], [3.111, 7.555, 11.524], [4.888, 10.221, 11.524], [2.222, 0.444, 11.524], [4.0, 3.111, 11.524], [5.777, 5.777, 11.524], [7.555, 8.444, 11.524], [9.332, 11.11, 11.524], [6.666, 1.333, 11.524], [8.444, 4.0, 11.524], [10.221, 6.666, 11.524], [0.444, 9.332, 11.524], [11.11, 2.222, 11.524], [1.333, 4.888, 11.524], [5.777, 5.777, 9.322], [7.555, 8.444, 9.322], [4.888, 10.221, 9.322], [6.666, 1.333, 9.322], [8.444, 4.0, 9.322], [10.221, 6.666, 9.322], [0.444, 9.332, 9.322], [9.332, 11.11, 9.322], [11.11, 2.222, 9.322], [1.333, 4.888, 9.322], [3.111, 7.555, 9.322], [2.222, 0.444, 9.322], [4.0, 3.111, 9.322], [0.889, 7.11, 9.264], [2.666, 9.777, 9.264], [0.0, 0.0, 9.264], [1.778, 2.666, 9.264], [3.555, 5.333, 9.264], [5.333, 7.999, 9.264], [7.11, 10.666, 9.264], [4.444, 0.889, 9.264], [6.222, 3.555, 9.264], [7.999, 6.222, 9.264], [9.777, 8.888, 9.264], [8.888, 1.778, 9.264], [10.666, 4.444, 9.264], [3.555, 5.333, 7.203], [5.333, 7.999, 7.203], [2.666, 9.777, 7.203], [4.444, 0.889, 7.203], [6.222, 3.555, 7.203], [7.999, 6.222, 7.203], [9.777, 8.888, 7.203], [7.11, 10.666, 7.203], [8.888, 1.778, 7.203], [10.666, 4.444, 7.203], [0.889, 7.11, 7.203], [0.0, 0.0, 7.203], [1.778, 2.666, 7.203], [10.221, 6.666, 7.0], [0.444, 9.332, 7.0], [9.332, 11.11, 7.0], [11.11, 2.222, 7.0], [1.333, 4.888, 7.0], [3.111, 7.555, 7.0], [4.888, 10.221, 7.0], [2.222, 0.444, 7.0], [4.0, 3.111, 7.0], [5.777, 5.777, 7.0], [7.555, 8.444, 7.0], [6.666, 1.333, 7.0], [8.444, 4.0, 7.0]]}, "structure_after_dft": {"cell_A": [[11.554, 0.0, 0.0], [0.0, 11.554, 0.0], [0.0, 0.0, 31.499]], "symbols": ["Bi", "Cl", "Bi", "O", "O", "Cl", "Bi", "Cl", "Bi", "O", "O", "Cl", "Bi", "Cl", "Bi", "O", "O", "Cl", "Bi", "Cl", "Bi", "O", "O", "Cl", "Bi", "Cl", "Bi", "O", "O", "Cl", "Bi", "Cl", "Bi", "O", "O", "Cl", "Bi", "Cl", "Bi", "O", "O", "Cl", "Bi", "Cl", "Bi", "O", "O", "Cl", "Bi", "Cl", "Bi", "O", "O", "Cl", "Nb", "Nb", "Nb", "Nb", "Nb", "Nb", "Nb", "Nb", "Nb", "Nb", "Nb", "Nb", "Nb", "C", "C", "C", "C", "C", "C", "C", "C", "C", "C", "C", "C", "C", "Nb", "Nb", "Nb", "Nb", "Nb", "Nb", "Nb", "Nb", "Nb", "Nb", "Nb", "Nb", "Nb", "C", "C", "C", "C", "C", "C", "C", "C", "C", "C", "C", "C", "C", "Nb", "Nb", "Nb", "Nb", "Nb", "Nb", "Nb", "Nb", "Nb", "Nb", "Nb", "Nb", "Nb", "C", "C", "C", "C", "C", "C", "C", "C", "C", "C", "C", "C", "C", "Nb", "Nb", "Nb", "Nb", "Nb", "Nb", "Nb", "Nb", "Nb", "Nb", "Nb", "Nb", "Nb", "C", "C", "C", "C", "C", "C", "C", "C", "C", "C", "C", "C", "C", "Nb", "Nb", "Nb", "Nb", "Nb", "Nb", "Nb", "Nb", "Nb", "Nb", "Nb", "Nb", "Nb", "C", "C", "C", "C", "C", "C", "C", "C", "C", "C", "C", "C", "C"], "positions_A": [[9.413, 10.534, 22.982], [11.366, 12.48, 24.339], [11.322, 12.459, 20.436], [9.423, 12.457, 21.701], [11.347, 10.541, 21.703], [9.41, 10.467, 19.118], [9.412, 14.388, 22.962], [11.354, 16.29, 24.333], [11.329, 16.325, 20.429], [9.415, 16.301, 21.686], [11.34, 14.381, 21.658], [9.374, 14.283, 19.003], [9.406, 18.236, 22.975], [11.355, 20.152, 24.352], [11.333, 20.169, 20.451], [9.416, 20.158, 21.737], [11.328, 18.222, 21.684], [9.314, 18.24, 19.082], [13.262, 10.537, 22.963], [15.176, 12.492, 24.336], [15.186, 12.449, 20.432], [13.275, 12.464, 21.66], [15.192, 10.548, 21.69], [13.328, 10.476, 19.012], [13.262, 14.389, 22.939], [15.164, 16.303, 24.329], [15.197, 16.315, 20.424], [13.255, 16.311, 21.64], [15.188, 14.401, 21.643], [13.277, 14.347, 18.891], [13.26, 18.237, 22.956], [15.167, 20.159, 24.348], [15.193, 20.168, 20.446], [13.259, 20.161, 21.699], [15.172, 18.232, 21.676], [13.132, 18.297, 18.953], [17.113, 10.541, 22.979], [19.036, 12.488, 24.354], [19.038, 12.456, 20.454], [17.106, 12.477, 21.695], [19.043, 10.545, 21.741], [17.2, 10.554, 19.095], [17.111, 14.39, 22.957], [19.03, 16.3, 24.347], [19.041, 16.314, 20.443], [17.098, 16.323, 21.672], [19.039, 14.394, 21.699], [17.205, 14.48, 18.964], [17.108, 18.24, 22.971], [19.031, 20.157, 24.367], [19.039, 20.166, 20.468], [17.1, 20.172, 21.729], [19.028, 18.23, 21.726], [17.1, 18.365, 19.048], [0.901, 7.105, 15.948], [2.657, 9.786, 15.934], [-0.001, -0.002, 15.911], [1.776, 2.668, 15.965], [3.556, 5.333, 15.907], [5.336, 7.983, 15.931], [7.1, 10.664, 15.924], [4.445, 0.886, 15.909], [6.211, 3.545, 15.945], [8.014, 6.225, 15.925], [9.775, 8.898, 15.921], [8.894, 1.789, 15.936], [10.664, 4.444, 15.909], [7.557, 8.445, 16.106], [9.333, 11.119, 16.036], [6.665, 1.323, 16.082], [8.443, 4.012, 16.07], [10.232, 6.664, 16.041], [0.435, 9.334, 16.08], [2.226, 0.448, 16.062], [11.11, 2.22, 16.069], [1.333, 4.888, 16.062], [3.122, 7.554, 16.072], [4.878, 10.219, 16.04], [3.995, 3.112, 16.058], [5.777, 5.764, 16.044], [10.221, 6.666, 13.816], [0.444, 9.332, 13.816], [9.332, 11.11, 13.816], [11.11, 2.222, 13.816], [1.333, 4.888, 13.816], [3.111, 7.555, 13.816], [4.888, 10.221, 13.816], [2.222, 0.444, 13.816], [4.0, 3.111, 13.816], [5.777, 5.777, 13.816], [7.555, 8.444, 13.816], [6.666, 1.333, 13.816], [8.444, 4.0, 13.816], [5.333, 7.999, 13.827], [7.11, 10.666, 13.827], [4.444, 0.889, 13.827], [6.222, 3.555, 13.827], [7.999, 6.222, 13.827], [9.777, 8.888, 13.827], [0.0, 0.0, 13.827], [8.888, 1.778, 13.827], [10.666, 4.444, 13.827], [0.889, 7.11, 13.827], [2.666, 9.777, 13.827], [1.778, 2.666, 13.827], [3.555, 5.333, 13.827], [7.999, 6.222, 11.585], [9.777, 8.888, 11.585], [7.11, 10.666, 11.585], [8.888, 1.778, 11.585], [10.666, 4.444, 11.585], [0.889, 7.11, 11.585], [2.666, 9.777, 11.585], [0.0, 0.0, 11.585], [1.778, 2.666, 11.585], [3.555, 5.333, 11.585], [5.333, 7.999, 11.585], [4.444, 0.889, 11.585], [6.222, 3.555, 11.585], [3.111, 7.555, 11.586], [4.888, 10.221, 11.586], [2.222, 0.444, 11.586], [4.0, 3.111, 11.586], [5.777, 5.777, 11.586], [7.555, 8.444, 11.586], [9.332, 11.11, 11.586], [6.666, 1.333, 11.586], [8.444, 4.0, 11.586], [10.221, 6.666, 11.586], [0.444, 9.332, 11.586], [11.11, 2.222, 11.586], [1.333, 4.888, 11.586], [5.777, 5.777, 9.362], [7.555, 8.444, 9.362], [4.888, 10.221, 9.362], [6.666, 1.333, 9.362], [8.444, 4.0, 9.362], [10.221, 6.666, 9.362], [0.444, 9.332, 9.362], [9.332, 11.11, 9.362], [11.11, 2.222, 9.362], [1.333, 4.888, 9.362], [3.111, 7.555, 9.362], [2.222, 0.444, 9.362], [4.0, 3.111, 9.362], [0.889, 7.11, 9.344], [2.666, 9.777, 9.344], [0.0, 0.0, 9.344], [1.778, 2.666, 9.344], [3.555, 5.333, 9.344], [5.333, 7.999, 9.344], [7.11, 10.666, 9.344], [4.444, 0.889, 9.344], [6.222, 3.555, 9.344], [7.999, 6.222, 9.344], [9.777, 8.888, 9.344], [8.888, 1.778, 9.344], [10.666, 4.444, 9.344], [3.555, 5.333, 7.257], [5.333, 7.999, 7.257], [2.666, 9.777, 7.257], [4.444, 0.889, 7.257], [6.222, 3.555, 7.257], [7.999, 6.222, 7.257], [9.777, 8.888, 7.257], [7.11, 10.666, 7.257], [8.888, 1.778, 7.257], [10.666, 4.444, 7.257], [0.889, 7.11, 7.257], [0.0, 0.0, 7.257], [1.778, 2.666, 7.257], [10.221, 6.666, 7.089], [0.444, 9.332, 7.089], [9.332, 11.11, 7.089], [11.11, 2.222, 7.089], [1.333, 4.888, 7.089], [3.111, 7.555, 7.089], [4.888, 10.221, 7.089], [2.222, 0.444, 7.089], [4.0, 3.111, 7.089], [5.777, 5.777, 7.089], [7.555, 8.444, 7.089], [6.666, 1.333, 7.089], [8.444, 4.0, 7.089]]}}], "notes_on_the_results": {"notes": ["in the slab's own method the sheet's conduction edge lies at −0.33 eV from the Fermi level, so with 0.1 eV of smearing electrons enter that band and hold the Fermi level there; the electron barrier uses HSE06's edge with its spin–orbit shift, which lies at −0.21 eV from that one", "a negative electron barrier means that there is none, and its size is overstated, by up to 0.21 eV, since in the slab's own method, which has no spin–orbit coupling, that band begins to fill so much later"]}, "run_times": ["starting structure from the learned potential PET-MAD, 2 runs (158 to 184 atoms): 80 to 100 s each on 16 vCPUs (AMD EPYC).", "r²SCAN+rVV10 relaxation in our DFT code, 2 runs (158 to 184 atoms): 692 to 1,753 s each on 60 vCPUs (AMD EPYC, Intel Xeon).", "r²SCAN+rVV10 single point in our DFT code, 2 runs (158 to 184 atoms): 276 to 298 s each on 60 vCPUs (AMD EPYC).", "r²SCAN+rVV10 single points on the whole and its two parts in our DFT code, 2 runs (158 to 184 atoms): 382 to 634 s each on 60 vCPUs (AMD EPYC, Intel Xeon).", "HSE06 run on the free sheet of BiOCl for its spin–orbit shifts, without the coupling, started from r²SCAN, in our DFT code (6 atoms): 737 s on 16 vCPUs (Intel Xeon).", "HSE06 run on the free sheet of BiOCl for its spin–orbit shifts, with the coupling, started from r²SCAN, in our DFT code (6 atoms): 1,462 s on 16 vCPUs (Intel Xeon)."]}